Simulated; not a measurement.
{"formula": "SrSn2", "space_group": "P6_3mc", "property": "optical response and colour of a metal", "method": {"name": "r²SCAN", "program": "dft", "known_error": "In our tests on 21 metals, its reflectance near 633 nm missed the measured one by 4 percentage points in the median, but by 19 to 28 in copper, TiN and AuAl₂, and in an earlier test by 38 in VN."}, "notes": ["The spectrum is that of independent particles, without local fields or spin–orbit coupling. The free electrons' damping isn't calculated, but taken as 0.1 eV. The transitions between bands are smeared by 0.1 eV, and their lifetimes, which would smooth peaks and dips, are left out.", "A reflectance is a flat surface's at normal incidence, and the colour is that of its mirror reflection in daylight. They and ε are means over polarisations. The film is free-standing and has that mean ε, and the sunlight is AM1.5G. The sphere is far smaller than the wavelength, and a value for a range is a mean over photon energy."], "caution": "Some of these results are doubtful; see the notes after them.", "values": {"unscreened_plasma_energy_of_free_electrons_eV": null, "polarisation_of_plasmon_and_onset": "none, as they are those of the mean ε", "lowest_plasmon_eV": null, "interband_onset_eV": 0.33, "reflectance_percent": {"450 nm": 58, "550 nm": 49, "633 nm": 48, "650 nm": 48}, "permittivity_at_633_nm": {"ε1": 21, "ε2": 17}, "interband_ε2": {"0.5 eV": 2.5, "0.75 eV": 3.2, "1 eV": 4.9, "1.25 eV": 6.0, "1.5 eV": 9.3, "2 eV": 18, "3 eV": 22, "5 eV": 3.8}, "colour_CIELAB": {"L*": 76, "a*": 3, "b*": -7, "C*": 8}, "sunlight_absorbed_by_an_opaque_piece_percent": 54, "daylight_through_a_10_nm_film_percent": 19, "width_of_hyperbolic_range_eV": 0.0, "absorption_of_a_small_sphere_in_water_um2_per_um3": {"400 to 700 nm": 7.5, "700 to 1350 nm": 1.8}, "mean_interband_ε2_from_800_to_2500_nm": 5.2}, "structure": {"cell": {"a": 4.567, "c": 11.246}, "sites": [["Sr", "2b", "1/3", "2/3", 0], ["Sn", "2a", 0, 0, 0.2048], ["Sn", "2b", "1/3", "2/3", 0.3174]], "relaxed_in": "r²SCAN", "starting_structure": "a guess, made by putting other elements into another crystal's structure, and relaxing or resizing it with learned potentials"}, "ground_state": {"method": "r²SCAN", "program": "dft", "energy_above_hull_meV_per_atom": 0, "magnetic_order": "none"}, "notes_on_the_results": {"notes": ["In this method it is a semimetal, whose few free carriers depend on how the Fermi level is smeared. Their plasma energy comes out about 1.2 eV (1.3 across c and 1.0 along c), which is too rough to count as a value, and the plasmon gets none either.", "Up to 8 eV, the mean ε₂ of the transitions between bands has local peaks of 33 at 2.8 eV and 3.2 at 6.4 eV. It first reaches 1 at 0.33 eV.", "At 633 nm, depending on the polarisation, it reflects 51% across c and 43% along c, a contrast of 8 points.", "The absorption of a small sphere of it in water has no strong, clear peak between 0.5 and 5 eV, but rises to 107 μm² per μm³ by 5 eV. The sphere's plasmon needs ε₁ near −3.5 and a small ε₂.", "From 2.80 eV to 3.97 eV, ε₁ is negative for one polarisation and positive for another. But to count as hyperbolic it has to be larger in size than ε₂ in both, and no such range is 0.05 eV wide. Within that stretch it comes nearest at 3.36 eV, where ε is −6.8 + 14i across c and 4.8 + 15i along c."]}, "run_times": {"this_property": ["r²SCAN single point with independent-particle optics (6 atoms, 400 k-points, 103 bands, k·p interpolation between the k-points): 89 s on 4 vCPUs (Intel Xeon)."]}}